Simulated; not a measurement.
{"formula": "Gd3MnAlS7", "space_group": "P6_3", "property": "surface energy and band edges", "of": {"face": "(1 0 -1 0)", "termination": "half a plane of Mn, with 2 S at 0.83 Å beneath it as cut"}, "method": {"name": "r²SCAN on a slab, with HSE06 for the band edges that are marked so", "program": "dft", "known_error": "Magnets with a gap are untested, and on ten faces of other crystals ionisation energies were on average 0.8 eV too low in r²SCAN and 0.4 eV off in HSE06, and up to 1.7 and 1.1 too low."}, "notes": ["The slab was started in the crystal's magnetic order, and no other was tried at the face.", "The moments are sizes, for each element's outermost atoms, however deep those lie. Each is within a sphere whose radius is about 0.4 of its atom's shortest bond, so a change in that bond at the face changes the value by that alone.", "The cut leaves half of one plane on each side, and a face that ends in a whole plane can have very different values.", "The cut breaks 10.0 Gd–S (2.82 to 3.01 Å) and 10.0 Mn–S (2.50 to 2.61 Å) bonds per nm², besides 3.3 Gd–Mn (3.42 Å) and 3.3 Mn–Mn (3.08 Å) contacts, for the two new faces together.", "The slab's atoms weren't shaken in DFT, so any distortion that orders the orbitals at the face may have been missed. In our tests with a U on six faces whose ions have a choice of orbitals, shaking lowered two surface energies, by 12 and 23%.", "The slab is bare and stoichiometric. A learned potential (PET-OMat, with Tb for Gd) chose its cut and starting positions, from which r²SCAN relaxed it, with its middle held. A reconstruction may have been missed.", "The remaining notes are on the crystal's structure and ground state.", "r²SCAN can choose the wrong magnetic order, or give one to a crystal that really has none."], "caution": "Some of these results are doubtful; see the notes after them.", "values": {"surface_energy_J_per_m2": 0.71, "ionisation_energy_eV": 5.05, "electron_affinity_eV": 3.29, "ionisation_energy_hse06_eV": 5.57, "electron_affinity_hse06_eV": 2.74, "gap_at_face_eV": 1.76, "tensile_surface_stress_averaged_over_directions_N_per_m": -0.2, "outer_atoms_move_out_from_slab_middle_A": {"Mn": -0.35}, "moment_within_spheres_of_topmost_atoms_μB": {"Mn": 3.94, "Gd": 6.94}, "their_moment_within_spheres_in_the_crystal_μB": {"Mn": 4.18, "Gd": 6.98}}, "structure": {"cell": {"a": 9.764, "c": 6.155}, "sites": [["Gd", "6c", 0.1512, 0.3791, 0], ["Mn", "2a", 0, 0, 0.3169], ["Al", "2b", "1/3", "2/3", 0.423], ["S", "2b", "1/3", "2/3", 0.7856], ["S", "6c", 0.1016, 0.2407, 0.582], ["S", "6c", 0.0941, 0.5732, 0.27]], "relaxed_in": "r²SCAN", "starting_structure": "a calculated one from the Materials Project", "slab": {"atoms": 96, "thickness_A": 33.8, "surface_cell": {"a": 6.16, "b": 9.76, "gamma": 90.0}}}, "ground_state": {"method": "r²SCAN", "program": "dft", "energy_above_hull_meV_per_atom": 2, "magnetic_order": "antiferromagnetic"}, "notes_on_the_results": {"notes": ["The surface stress isn't converged with thickness: a thinner slab gives 0.1 N/m.", "The remaining notes are on the crystal's structure and ground state.", "Without a U, the gap in r²SCAN of a compound with moments on an open d shell can be several times too narrow."]}, "run_times": {"this_property": ["The learned potential PET-OMat, first guess at the structure, which DFT may not use (48 atoms): 14 s on 4 vCPUs (AMD EPYC).", "The learned potential PET-OMat, screening and relaxations of candidate slabs, 6 runs: from 10 s (at most 96 atoms) to 6.5 min (at most 96 atoms, 7 faces) on 16 vCPUs, summing to 20 min.", "r²SCAN relaxation in a fixed cell, 4 runs (spin-polarised, cell with vacuum): from 88 s (48 atoms, 6 k-points, 6 steps) to 7.5 min (144 atoms, 3 k-points, 6 steps) on 16 vCPUs (Intel Xeon), summing to 21 min.", "r²SCAN single point, 13 runs (spin-polarised): from 29 s (48 atoms, 4 k-points, cell with vacuum) to 17 min (240 atoms, 4 k-points, cell with vacuum) on 16 vCPUs (Intel Xeon), summing to 54 min.", "r²SCAN single point (240 atoms, 4 k-points, spin-polarised, cell with vacuum): 5.1 min on 32 vCPUs (AMD EPYC).", "r²SCAN single point with band energies, 3 runs (spin-polarised): from 40 s (48 atoms, 8 k-points, bands at 1 k-point) to 15 min (96 atoms, 12 k-points, bands at 17 k-points, cell with vacuum) on 16 vCPUs (Intel Xeon), summing to 31 min.", "HSE06 single point with band energies (48 atoms, 6 k-points, bands at 3 k-points, spin-polarised): 3.5 min on 32 vCPUs (Intel Xeon).", "HSE06 single point (96 atoms, 3 k-points, spin-polarised, cell with vacuum): 13 min on 32 vCPUs (Intel Xeon).", "HSE06 single point (48 atoms, 4 k-points, spin-polarised, cell with vacuum): 3.1 min on 16 vCPUs (Intel Xeon).", "r²SCAN single point, out of memory, 2 runs (240 atoms, 20 k-points, spin-polarised, cell with vacuum): 22 to 75 s each on 16 vCPUs (Intel Xeon).", "Together these used 46 vCPU-hours.", "These runs were for 5 cuts of its faces together."]}}